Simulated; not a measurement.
{"formula": "ScZrCo4", "space_group": "F-43m", "property": "plasma frequency and Fermi velocity", "method": {"name": "r²SCAN", "program": "The DFT code and BoltzTraP2 26.3.1", "known_error": "In our tests on 28 metals, its plasma frequencies missed the measured ones by 13% in the median and were mostly too high, most of all in the magnets Fe and FeSn, at 1.7 and 2.6 times the measured."}, "notes": ["BoltzTraP2 interpolated the bands from 220 irreducible k-points. The sums over the Fermi surface are at 300 K, without spin–orbit coupling. The plasma frequency is Drude's, unscreened. All electrons are taken to have one mean free path λ, which isn't calculated. Correlations that make electrons heavier are left out.", "These are the figures of the magnetic order that is given, and can change much with that order.", "The remaining notes are on the crystal's structure and ground state.", "r²SCAN puts the magnetic metals Cr, Fe and Co too low in energy beside many of their compounds, so one that has been made can seem unstable, most of all where that element is among its competing phases.", "r²SCAN can give a metal moments that are too large, or that the real one lacks, and can choose the wrong order."], "structure": {"cell": {"a": 6.907}, "sites": [["Sc", "4a", 0, 0, 0], ["Zr", "4c", 0.25, 0.25, 0.25], ["Co", "16e", 0.6251, 0.6251, 0.6251]], "relaxed_in": "r²SCAN", "starting_structure": "a calculated one from the Alexandria database"}, "values": {"plasma_frequency_eV": 3.53, "rms_fermi_velocity_1e5_m_per_s": 2.86, "resistivity_times_mean_free_path_1e-16_ohm_m2": 12.7, "spin_polarisation_of_current_percent": 38}, "ground_state": {"method": "r²SCAN", "program": "dft", "energy_above_hull_meV_per_atom": 14, "magnetic_order": "ferromagnetic"}, "notes_on_the_results": {"notes": ["The mean plasma frequency is 2.94 eV for the majority spin and 1.97 eV for the minority spin, which add in squares. In these sums the two spins have 0.32 and 0.48 states per eV and atom, with root-mean-square velocities of 3.74 and 2.05 × 10⁵ m/s. With one relaxation time, the current's spin polarisation is 38%, in favour of the majority spin."]}, "run_times": {"this_property": ["r²SCAN single point with band energies, 2 runs (6 atoms, 10×10×10 k-mesh, spin-polarised): 26 s (bands at 45 k-points) and 26 s (bands at 104 k-points) on 4 vCPUs (AMD EPYC).", "r²SCAN single point with band energies, 3 runs (6 atoms, 10×10×10 k-mesh, spin-polarised): from 14 s (bands at 220 k-points) to 23 s (bands at 320 k-points) on 16 vCPUs (AMD EPYC), summing to 57 s.", "BoltzTraP2, band interpolation and Boltzmann transport, 3 runs (6 atoms, 12 bands): from 6 s (45 irreducible k-points) to 8 s (220 irreducible k-points) on 4 vCPUs (Intel Xeon), summing to 20 s.", "Together these used 20 vCPU-minutes."]}}